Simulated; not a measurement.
{"formula": "CaRhAuSi2", "space_group": "I-4m2", "property": "optical response and colour of a metal", "method": {"name": "r²SCAN", "program": "dft", "known_error": "In our tests on 21 metals, its reflectance near 633 nm missed the measured one by 4 percentage points in the median, but by 19 to 28 in copper, TiN and AuAl₂, and in an earlier test by 38 in VN."}, "notes": ["The spectrum is that of independent particles, without local fields or spin–orbit coupling. The free electrons' damping isn't calculated, but taken as 0.1 eV. The transitions between bands are smeared by 0.1 eV, and their lifetimes, which would smooth peaks and dips, are left out.", "A reflectance is a flat surface's at normal incidence, and the colour is that of its mirror reflection in daylight. They and ε are means over polarisations. The film is free-standing and has that mean ε, and the sunlight is AM1.5G. The sphere is far smaller than the wavelength, and a value for a range is a mean over photon energy.", "r²SCAN puts the filled d bands of Au too high, so any transitions from them begin too low, in a true metal by some tenths of an eV.", "The lowest plasmon is taken as the first energy at which ε₁ rises through zero with an ε₂ under 2, or under 5 if that zero is sharp. The strongest peak of energy loss can lie far higher. Over 8 eV ε₁ often grazes zero, so the plasmon can be many eV wide, and another zero could have counted. Its energy hasn't been tested against measurement."], "values": {"unscreened_plasma_energy_of_free_electrons_eV": 4.77, "least_unscreened_plasma_energy_over_polarisations_eV": 4.7, "polarisation_of_plasmon_and_onset": "none, as they are those of the mean ε", "lowest_plasmon_eV": 16.38, "interband_onset_eV": null, "reflectance_percent": {"450 nm": 37, "550 nm": 48, "633 nm": 59, "650 nm": 60}, "permittivity_at_633_nm": {"ε1": -6.4, "ε2": 9.9}, "interband_ε2": {"0.5 eV": 55, "0.75 eV": 51, "1 eV": 35, "1.25 eV": 24, "1.5 eV": 14, "2 eV": 9.0, "3 eV": 7.8, "5 eV": 6.6}, "plasmonic_quality_−ε1/ε2_at_633_nm": 0.65, "colour_CIELAB": {"L*": 75, "a*": 3, "b*": 13, "C*": 14}, "sunlight_absorbed_by_an_opaque_piece_percent": 39, "daylight_through_a_10_nm_film_percent": 44, "width_of_hyperbolic_range_eV": 0.0, "absorption_of_a_small_sphere_in_water_um2_per_um3": {"400 to 700 nm": 26, "700 to 1350 nm": 6.0}, "mean_interband_ε2_from_800_to_2500_nm": 35}, "structure": {"cell": {"a": 4.189, "c": 10.011}, "sites": [["Ca", "2a", 0, 0, 0], ["Rh", "2c", 0, 0.5, 0.25], ["Au", "2d", 0, 0.5, 0.75], ["Si", "4e", 0, 0, 0.3806]], "relaxed_in": "r²SCAN", "starting_structure": "a calculated one from the Open Quantum Materials Database"}, "ground_state": {"method": "r²SCAN", "program": "dft", "energy_above_hull_meV_per_atom": 100, "magnetic_order": "none"}, "notes_on_the_results": {"notes": ["The free electrons' plasma energy is 4.77 eV (4.8 across c and 4.7 along c). The mean ε₁ first rises through zero at 2.61 eV, but with an ε₂ of 8.2 that is too damped to count as a plasmon. The lowest zero that is sharp, or has little loss, is the plasmon at 16.38 eV.", "The mean ε₂ of the transitions between bands is already over 1 at 0.3 eV, the lowest energy that is looked at, so no onset is given. A clear window, in which it stays under 1 just above the plasmon, is looked for only where the plasmon lies under 5 eV.", "At 633 nm, by axis, ε is −4.8 + 10i across c and −9.5 + 9.6i along c. Depending on the polarisation, it reflects 55% across c and 67% along c, a contrast of 13 points by the unrounded values.", "The absorption of a small sphere of it in water has no strong, clear peak between 0.5 and 5 eV, but rises to 59 μm² per μm³ by 5 eV. The sphere's plasmon needs ε₁ near −3.5 and a small ε₂.", "From 6.50 eV to 7.19 eV, ε₁ is negative for one polarisation and positive for another, and that is the widest of several such stretches. But to count as hyperbolic it has to be larger in size than ε₂ in both, and no such range is 0.05 eV wide. Within that stretch it comes nearest at 6.85 eV, where ε is 0.75 + 5.9i across c and −0.91 + 7.2i along c."]}, "run_times": {"this_property": ["r²SCAN single point with independent-particle optics (5 atoms, 864 k-points, 66 bands, k·p interpolation between the k-points): 49 s on 4 vCPUs (AMD EPYC)."]}}